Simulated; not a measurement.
{"formula": "InBr3", "space_group": "C2/m", "property": "one free layer's structure and bands, and the energy to peel it off the crystal", "method": {"name": "r²SCAN+rVV10, with HSE06 for the gap that is marked so", "program": "dft", "known_error": "In our tests its exfoliation energies lay within the wide scatter of measurements for three crystals and 35% under the one measurement for a fourth, the gaps of 11 monolayers were on average a fifth narrower than tunnelling spectra give on a substrate (which itself narrows them), and the ionisation energies of three dichalcogenides were within 0.15 eV of the usual values on a substrate, so that with the narrow gaps their affinities came out 0.4 to 0.6 eV too large, while wide-gap BN's ionisation energy was 1.5 eV too small. Those tests were all without HSE06."}, "notes": ["The layer's values leave out spin–orbit coupling.", "The shortest contact between the crystal's layers is Br–Br.", "The layer was relaxed with about 14 Å of vacuum between its images, keeping its symmetry, and wasn't tested for distortions or unstable vibrations. Its cell is converged to about 0.3% by its stress, with any steps made between relaxations in fixed cells.", "The space group and the ground state are the bulk crystal's, as are the sizes of the errors in the later notes, though their warnings about the method hold for the layer too.", "The remaining notes are on the crystal's structure and ground state.", "The gap of a halide in r²SCAN+rVV10 is typically 25 to 35% too narrow, by our tests."], "caution": "Some of these results are doubtful; see the notes after them.", "values": {"exfoliation_energy_meV_per_Å2": 11.6, "exfoliation_energy_meV_per_atom": 57, "layer_band_gap_eV": 3.59, "layer_gap_is_direct": null, "layer_least_direct_gap_eV": 3.63, "layer_least_direct_gap_at": "Γ", "layer_band_gap_hse06_eV": 4.22, "layer_ionisation_energy_eV": 7.63, "layer_electron_affinity_eV": 4.04, "layer_magnetic_order": "none", "layer_thickness_between_outermost_nuclei_Å": 3.11, "layer_strain_when_freed_percent": 0.0, "layer_spacing_in_the_crystal_Å": 6.31, "shortest_contact_between_layers_Å": 3.87}, "structure": {"free_layer": {"layer_group_in_its_standard_setting": "p-31m", "cell": {"a": 6.727, "b": 6.727, "gamma": 120.0}, "columns": ["element", "x", "y", "height_Å"], "atoms": [["In", 0.3333, 0.6667, 0.0], ["In", 0.6667, 0.3333, 0.0], ["Br", 0.0, 0.6523, -1.553], ["Br", 0.3477, 0.3477, -1.553], ["Br", 0.6523, 0.0, -1.553], ["Br", 0.0, 0.3477, 1.553], ["Br", 0.3477, 0.0, 1.553], ["Br", 0.6523, 0.6523, 1.553]], "relaxed_in": "r²SCAN+rVV10"}, "bulk_crystal": {"cell": {"a": 6.729, "b": 11.648, "c": 6.683, "beta": 109.16}, "sites": [["In", "4g", 0, 0.1665, 0], ["Br", "4i", 0.2321, 0, 0.2477], ["Br", "8j", 0.2474, 0.173, 0.7556]], "relaxed_in": "r²SCAN+rVV10", "starting_structure": "a measured one from the Crystallography Open Database"}}, "ground_state": {"method": "r²SCAN+rVV10", "program": "dft", "energy_above_hull_meV_per_atom": 0, "magnetic_order": "none"}, "notes_on_the_results": {"notes": ["The layer's gap comes out indirect, with its valence top at a point 0.4 of the way from Γ to K and its conduction bottom at M, but by under 0.1 eV, too little for the method to settle.", "In HSE06, by the DFT code, at the same positions and without spin–orbit coupling, the layer's gap is 4.22 eV, direct or nearly so. The crystal's gap in HSE06 is 3.68 eV."]}, "run_times": {"this_property": ["r²SCAN+rVV10 single point, 9 runs (8 atoms): from 5 s to 13 s (both of those: 80 k-points) on 4 vCPUs (AMD EPYC), summing to 73 s.", "r²SCAN+rVV10 relaxation in a fixed cell, 2 runs (8 atoms, 16 k-points, cell with vacuum): 9 s (3 steps) and 14 s (4 steps) on 4 vCPUs (AMD EPYC).", "r²SCAN+rVV10 single point with band energies, 3 runs (8 atoms, 16 k-points, cell with vacuum): from 7 s (bands at 28 k-points) to 10 s (bands at 36 k-points) on 16 vCPUs (AMD EPYC), summing to 27 s.", "HSE06 single point with band energies, 2 runs (8 atoms, bands at 4 k-points): 11 s (3×3×3 k-mesh) and 20 s (12 k-points, cell with vacuum) on 16 vCPUs (AMD EPYC).", "Together these used 22 vCPU-minutes."]}}